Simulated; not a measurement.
{"formula": "Sc3ZrC2Se2", "space_group": "P3m1", "property": "relaxed structure and formation energy", "method": {"name": "r²SCAN", "program": "dft", "known_error": "On compounds other than oxides and halides in our tests, it missed measured formation enthalpies by 0.06 eV per atom and volumes by 1.6% on average. Its competing phases and elements may have used any of our builds. Put on one zero, their energies agreed within 0.13 meV per atom in nine of ten, but about one magnetic run in fifty ended in another state."}, "notes": ["A learned potential took the relaxation's first steps, and DFT finished it. No distortion of lower symmetry was looked for, except any that an order of spins or orbitals brings, so the crystal may be unstable against one.", "The hull is built from a list of measured and predicted phases of these elements, in the same method. Most of those were relaxed by a learned potential and then loosely by DFT, which in a few left the potential's cell as it was.", "In our tests the cohesive energies of 22 transition metals missed by 0.4 eV per atom on average, and a compound carries its elements' errors in proportion.", "The states at the Fermi level are averaged over about 0.1 eV.", "A label such as Sc1 counts that element's sites, in the structure's order.", "Our list of phases has no other structure of this formula, so none was compared."], "structure": {"cell": {"a": 3.499, "c": 12.365}, "sites": [["Sc", "1a", 0, 0, 0], ["Sc", "1a", 0, 0, 0.2994], ["Sc", "1b", "1/3", "2/3", 0.4934], ["Zr", "1b", "1/3", "2/3", 0.8024], ["C", "1c", "2/3", "1/3", 0.3989], ["C", "1c", "2/3", "1/3", 0.8971], ["Se", "1a", 0, 0, 0.6489], ["Se", "1b", "1/3", "2/3", 0.1489]], "relaxed_in": "r²SCAN", "before_relaxation": {"source": "a calculated one from the Open Quantum Materials Database", "space_group": "P3m1", "cell": {"a": 3.499, "c": 12.42}, "sites": [["Sc", "1a", 0, 0, 0], ["Sc", "1a", 0, 0, 0.3007], ["Sc", "1b", "1/3", "2/3", 0.4941], ["Zr", "1b", "1/3", "2/3", 0.8025], ["C", "1c", "2/3", "1/3", 0.4003], ["C", "1c", "2/3", "1/3", 0.8977], ["Se", "1a", 0, 0, 0.6495], ["Se", "1b", "1/3", "2/3", 0.1492]]}}, "values": {"formation_energy_eV_per_atom": -1.383, "energy_above_hull_meV_per_atom": 29, "cohesive_energy_eV_per_atom": 6.14, "band_gap_eV": 0.0, "states_at_fermi_level_per_eV_per_atom": 0.31, "unenhanced_sommerfeld_coefficient_mJ_per_K2_per_mol_of_atoms": 0.72, "density_g_per_cm3": 5.17, "volume_Å3_per_atom": 16.39, "magnetic_order": "none", "dimensions_of_bonding": 3, "is_polar": true, "nearest_neighbours_Å": {"Sc–C": 2.33, "Zr–C": 2.33, "Sc–Se": 2.73, "Zr–Se": 2.77}, "neighbours": {"Sc1": "3 C at 2.39 Å, 3 Se at 2.73 Å, 3 Zr at 3.17 Å and 6 Sc at 3.50 Å [ScC₃Se₃ octahedron, angles 80 to 94°]", "Sc2": "3 C at 2.37 Å, 3 Se at 2.75 Å and 9 Sc (3 at 3.14 and 6 at 3.50 Å) [ScC₃Se₃ octahedron, angles 79 to 95°]", "Sc3": "3 C at 2.33 Å, 3 Se at 2.79 Å and 9 Sc (3 at 3.14 and 6 at 3.50 Å) [ScC₃Se₃ octahedron, angles 78 to 97°]", "Zr": "3 C at 2.33 Å, 3 Se at 2.77 Å, 3 Sc at 3.17 Å and 6 Zr at 3.50 Å [ZrC₃Se₃ octahedron, angles 78 to 97°]", "C1": "6 Sc (3 at 2.33 and 3 at 2.37 Å)", "C2": "3 Zr at 2.33 Å and 3 Sc at 2.39 Å", "Se1": "3 Zr at 2.77 Å and 3 Sc at 2.79 Å", "Se2": "6 Sc (3 at 2.73 and 3 at 2.75 Å)"}, "lowest_mixture_of_other_formulas": [{"formula": "Sc6CSe5", "space_group": "C2/m", "share_of_atoms": 0.375, "formation_energy_eV_per_atom": -1.71, "structure_is_by_analogy": true}, {"formula": "Sc2CSe", "space_group": "P6_3/mmc", "share_of_atoms": 0.375, "formation_energy_eV_per_atom": -1.387, "structure_is_from": "OQMD"}, {"formula": "ZrC", "space_group": "Fm-3m", "share_of_atoms": 0.25, "formation_energy_eV_per_atom": -1.003, "structure_is_from": "the Materials Project"}], "energy_above_that_mixture_meV_per_atom": 29}, "notes_on_the_results": {"notes": ["Through its 3 C and 3 Se, Sc1 shares a face with 1 Sc, edges with 6 Sc and 3 Zr, and corners with 6 Sc (Sc–Se–Sc 137°) and 3 Zr. Through its 3 C and 3 Se, Sc2 shares a face with 1 Sc, edges with 9 Sc, and corners with 9 Sc (Sc–C/Se–Sc 137 to 179°). Through its 3 C and 3 Se, Sc3 shares a face with 1 Zr, edges with 9 Sc, and corners with 3 Sc (Sc–C–Sc 179°) and 6 Zr. Through its 3 C and 3 Se, Zr shares a face with 1 Sc, edges with 3 Sc and 6 Zr, and corners with 9 Sc.", "The formation energy is relative to hcp Sc (ferromagnetic in r²SCAN, unlike the real metal; the moments lower that metal by about 40 meV per Sc atom), ω-Zr (lower in r²SCAN than its usual form), graphite and trigonal Se.", "No lower state came from starting with parallel or opposed spins."]}, "run_times": {"relaxation_and_ground_state": ["The learned potential PET-MAD, first guess at the structure, which DFT may not use (8 atoms): 12 s on 4 vCPUs (AMD EPYC).", "r²SCAN single point, 8 runs: from 11 s (8 atoms, 300 k-points, light settings) to 36 s (16 atoms, 144 k-points, spin-polarised, light settings) on 4 vCPUs (AMD EPYC), summing to 2.5 min.", "r²SCAN single point, 2 runs (16 atoms, spin-polarised, light settings): 17 s (150 k-points) and 20 s (144 k-points) on 16 vCPUs (AMD EPYC).", "r²SCAN relaxation (8 atoms, 324 k-points, 6 steps): 22 s on 4 vCPUs (AMD EPYC).", "r²SCAN single point with band energies (8 atoms, 450 k-points, bands at 182 k-points): 10 s on 16 vCPUs (AMD EPYC).", "Together these used 25 vCPU-minutes."]}}